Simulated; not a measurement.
{"series": "Binding of F⁻, to give Ti(III) with n × fluoride, at a net charge of +3 − n", "what_changes": "the number of ligands, n", "about": "These values are gathered from the members' own records, and the series may have further members that aren't given here. A pair of members is compared in the methods that have both. The methods disagree on it if two put it in opposite orders, each by more than any stated margin, and it's otherwise too close to tell if one is within that margin. Signs are counted likewise. A percentage is null where the mean size is within the margin. Agreement between methods doesn't show that they're right.", "quantities": [{"quantity": "log₁₀ K of binding, with 12 outer waters", "methods_and_checks": ["Single points in def2-TZVPD and SMD water, with any CCSD(T) in a local approximation (DLPNO) and near its basis limit, on B3LYP-D4's structures and vibrations of the lowest forms that a learned potential proposed, at 25 °C. Any CCSD(T) has ωB97M-V's outer waters. All methods share their arrangements, which scatter by about 6 kJ/mol a solute, so small differences between members may be chance. Against 553 binding constants that were measured, or follow from measured constants, ωB97M-V's values with 12 outer waters were 2.5 powers of ten off on average (50% of their mean size), with a mean error of +1.8. The other methods' average misses were: PBE0-D3(BJ) 3.3, r²SCAN-D4 2.9, CCSD(T) 2.5 (on 131). Between like-charged cases that differ only in the ion or the ligand, the 2741 changes were off by 67% of their measured mean size, and 92% of the 1754 of a power of ten or more had the right sign. Within one oxidation state, the 2708 changes were off by 67% of their measured mean size, and 92% of the 1736 of a power of ten or more had the right sign. The check of ωB97M-V, whose marks were 2 powers of ten, 50% and 85%, was missed."], "members": [{"member": "n = 1", "note": "[Ti(H₂O)₆]³⁺ + F⁻ ⇌ [TiF(H₂O)₅]²⁺ + H₂O.", "ωB97M-V": 9.5, "PBE0-D3(BJ)": 8.5, "r²SCAN-D4": 8.5}, {"member": "n = 2", "note": "[TiF(H₂O)₅]²⁺ + F⁻ ⇌ [TiF₂(H₂O)₄]⁺ + H₂O.", "ωB97M-V": 5.4, "PBE0-D3(BJ)": 5.0, "r²SCAN-D4": 5.4}, {"member": "n = 3", "note": "[TiF₂(H₂O)₄]⁺ + F⁻ ⇌ [TiF₃(H₂O)₃] + H₂O.", "ωB97M-V": 1.2, "PBE0-D3(BJ)": 0.7, "r²SCAN-D4": 0.9}, {"member": "n = 4", "note": "[TiF₃(H₂O)₃] + F⁻ ⇌ [TiF₄(H₂O)₂]⁻ + H₂O.", "ωB97M-V": 3.3, "PBE0-D3(BJ)": 1.9, "r²SCAN-D4": 2.8}, {"member": "n = 5", "note": "[TiF₄(H₂O)₂]⁻ + F⁻ ⇌ [TiF₅(H₂O)]²⁻ + H₂O.", "ωB97M-V": -1.4, "PBE0-D3(BJ)": -1.9, "r²SCAN-D4": -2.1}, {"member": "n = 6", "note": "[TiF₅(H₂O)]²⁻ + F⁻ ⇌ [TiF₆]³⁻ + H₂O.", "ωB97M-V": -1.6, "PBE0-D3(BJ)": -1.2, "r²SCAN-D4": -1.7}], "agreement": {"margin": 0.5, "all methods": {"on_each_member's_sign": {"agree": 6, "disagree": 0}, "on_each_pair's_order": {"agree": 14, "disagree": 0, "too_close_to_tell": 1}}, "PBE0-D3(BJ) against ωB97M-V": {"on_each_member's_sign": {"agree": 6, "disagree": 0}, "on_each_pair's_order": {"agree": 14, "disagree": 0, "too_close_to_tell": 1}, "mean_difference": -0.567, "mean_absolute_difference_as_percent_of_the_mean_size": 18.8, "mean_absolute_difference_in_changes_between_members_as_percent_of_their_mean_size": 13.8}, "r²SCAN-D4 against ωB97M-V": {"on_each_member's_sign": {"agree": 6, "disagree": 0}, "on_each_pair's_order": {"agree": 14, "disagree": 0, "too_close_to_tell": 1}, "mean_difference": -0.433, "mean_absolute_difference_as_percent_of_the_mean_size": 11.6, "mean_absolute_difference_in_changes_between_members_as_percent_of_their_mean_size": 9.0}}}, {"quantity": "log₁₀ K of binding, with no outer waters", "methods_and_checks": ["Single points in def2-TZVPD and SMD water, with any CCSD(T) in a local approximation (DLPNO) and near its basis limit, on B3LYP-D4's structures and vibrations of the lowest forms that a learned potential proposed, at 25 °C. Each species' form was chosen by ωB97M-V, allowing for outer waters, and so needn't be its lowest without them, or in another method. Against 553 binding constants that were measured, or follow from measured constants, ωB97M-V's values with no outer waters were 9.3 powers of ten off on average (185% of their mean size), with a mean error of +9.3. The other methods' average misses were: PBE0-D3(BJ) 10.0, r²SCAN-D4 10.1, LC-ωPBE-D3(BJ) 10.4, CCSD(T) 9.1 (on 188). Between like-charged cases that differ only in the ion or the ligand, the 2741 changes were off by 121% of their measured mean size, and 93% of the 1754 of a power of ten or more had the right sign. Within one oxidation state, the 2708 changes were off by 120% of their measured mean size, and 93% of the 1736 of a power of ten or more had the right sign. The check of ωB97M-V, whose marks were 2 powers of ten, 50% and 85%, was missed."], "members": [{"member": "n = 1", "note": "[Ti(H₂O)₆]³⁺ + F⁻ ⇌ [TiF(H₂O)₅]²⁺ + H₂O.", "ωB97M-V": 28.0, "PBE0-D3(BJ)": 28.3, "r²SCAN-D4": 29.8, "LC-ωPBE-D3(BJ)": 27.3}, {"member": "n = 2", "note": "[TiF(H₂O)₅]²⁺ + F⁻ ⇌ [TiF₂(H₂O)₄]⁺ + H₂O.", "ωB97M-V": 22.3, "PBE0-D3(BJ)": 22.2, "r²SCAN-D4": 23.7, "LC-ωPBE-D3(BJ)": 21.4}, {"member": "n = 3", "note": "[TiF₂(H₂O)₄]⁺ + F⁻ ⇌ [TiF₃(H₂O)₃] + H₂O.", "ωB97M-V": 16.6, "PBE0-D3(BJ)": 16.5, "r²SCAN-D4": 17.7, "LC-ωPBE-D3(BJ)": 15.8}, {"member": "n = 4", "note": "[TiF₃(H₂O)₃] + F⁻ ⇌ [TiF₄(H₂O)₂]⁻ + H₂O.", "ωB97M-V": 14.1, "PBE0-D3(BJ)": 14.0, "r²SCAN-D4": 14.8, "LC-ωPBE-D3(BJ)": 13.4}, {"member": "n = 5", "note": "[TiF₄(H₂O)₂]⁻ + F⁻ ⇌ [TiF₅(H₂O)]²⁻ + H₂O.", "ωB97M-V": 9.2, "PBE0-D3(BJ)": 8.7, "r²SCAN-D4": 9.5, "LC-ωPBE-D3(BJ)": 8.5}, {"member": "n = 6", "note": "[TiF₅(H₂O)]²⁻ + F⁻ ⇌ [TiF₆]³⁻ + H₂O.", "ωB97M-V": 6.4, "PBE0-D3(BJ)": 5.9, "r²SCAN-D4": 6.6, "LC-ωPBE-D3(BJ)": 5.7}], "agreement": {"margin": 0.5, "all methods": {"on_each_member's_sign": {"agree": 6, "disagree": 0}, "on_each_pair's_order": {"agree": 15, "disagree": 0}}, "PBE0-D3(BJ) against ωB97M-V": {"on_each_member's_sign": {"agree": 6, "disagree": 0}, "on_each_pair's_order": {"agree": 15, "disagree": 0}, "mean_difference": -0.167, "mean_absolute_difference_as_percent_of_the_mean_size": 1.7, "mean_absolute_difference_in_changes_between_members_as_percent_of_their_mean_size": 3.5}, "r²SCAN-D4 against ωB97M-V": {"on_each_member's_sign": {"agree": 6, "disagree": 0}, "on_each_pair's_order": {"agree": 15, "disagree": 0}, "mean_difference": 0.917, "mean_absolute_difference_as_percent_of_the_mean_size": 5.7, "mean_absolute_difference_in_changes_between_members_as_percent_of_their_mean_size": 7.8}, "LC-ωPBE-D3(BJ) against ωB97M-V": {"on_each_member's_sign": {"agree": 6, "disagree": 0}, "on_each_pair's_order": {"agree": 15, "disagree": 0}, "mean_difference": -0.75, "mean_absolute_difference_as_percent_of_the_mean_size": 4.7, "mean_absolute_difference_in_changes_between_members_as_percent_of_their_mean_size": 0.9}}}, {"quantity": "the product's shortest bond from the centre to that ligand, in Å", "methods_and_checks": ["B3LYP-D4 in C-PCM water, with no outer waters. Each species' form was chosen by ωB97M-V, allowing for outer waters, and so needn't be its lowest without them, or in another method."], "members": [{"member": "n = 1", "note": "In [TiF(H₂O)₅]²⁺.", "B3LYP-D4": 1.812}, {"member": "n = 2", "note": "In [TiF₂(H₂O)₄]⁺.", "B3LYP-D4": 1.86}, {"member": "n = 3", "note": "In [TiF₃(H₂O)₃].", "B3LYP-D4": 1.878}, {"member": "n = 4", "note": "In [TiF₄(H₂O)₂]⁻.", "B3LYP-D4": 1.896}, {"member": "n = 5", "note": "In [TiF₅(H₂O)]²⁻.", "B3LYP-D4": 1.926}, {"member": "n = 6", "note": "In [TiF₆]³⁻.", "B3LYP-D4": 1.95}]}]}